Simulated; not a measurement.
{"formula": "CaBr2·4H2O", "space_group": "P-1", "property": "band gap under pressure", "method": {"name": "r²SCAN+rVV10, from cells of slightly less and more volume with the shape and atoms relaxed, at 0 K", "program": "dft", "known_error": "In our tests of r²SCAN on nine mostly stiff crystals without moments, the gap's dE/d ln V was on average 1.0 eV from the measured one and its dE/dP 7 meV per GPa, though a soft crystal's error per GPa can be many times that."}, "notes": ["Its molecules, chains or layers are only weakly bound to one another, so the modulus, and any slope per GPa, is rough.", "The remaining notes are on the crystal's structure and ground state.", "The gap in r²SCAN+rVV10 is typically 20 to 30% too narrow, by our tests."], "structure": {"cell": {"a": 6.371, "b": 6.756, "c": 8.461, "alpha": 94.75, "beta": 95.11, "gamma": 109.59}, "sites": [["Ca", "2i", 0.0013, 0.3839, 0.2499], ["O", "2i", 0.174, 0.6773, 0.4784], ["O", "2i", 0.2192, 0.977, 0.778], ["O", "2i", 0.2589, 0.2777, 0.0859], ["O", "2i", 0.3018, 0.4857, 0.7859], ["H", "2i", 0.1753, 0.8118, 0.4435], ["H", "2i", 0.2173, 0.0465, 0.6816], ["H", "2i", 0.2414, 0.3044, 0.9747], ["H", "2i", 0.2369, 0.1271, 0.0825], ["H", "2i", 0.324, 0.4078, 0.6899], ["H", "2i", 0.3349, 0.7004, 0.5021], ["H", "2i", 0.3765, 0.0326, 0.8248], ["H", "2i", 0.4531, 0.578, 0.834], ["Br", "2i", 0.2448, 0.7672, 0.1007], ["Br", "2i", 0.2877, 0.2035, 0.4533]], "relaxed_in": "r²SCAN+rVV10", "starting_structure": "a guess, made by putting other elements into another crystal's structure, and relaxing or resizing it with learned potentials"}, "values": {"gap_slope_with_pressure_meV_per_GPa": 124, "gap_slope_with_log_volume_eV": -3.36, "least_direct_gap_slope_with_log_volume_eV": -3.36, "hydrostatic_bulk_modulus_GPa": 27.1}, "ground_state": {"method": "r²SCAN+rVV10", "program": "dft", "energy_above_hull_meV_per_atom": 0, "band_gap_eV": 5.04, "magnetic_order": "none"}, "notes_on_the_results": {"notes": ["With 2% less and more volume (steps of 0.02 in ln V), and the shape and atoms relaxed, the pressure changes by +0.58 and −0.51 GPa, which is a bulk modulus of 27.1 GPa. Each 1% of volume changes a by 0.37%, b by 0.35% and c by 0.33%, and the angles too.", "The r²SCAN+rVV10 gap changes by +68 meV when squeezed and by −67 meV when stretched, so dE/d ln V is −3.36 eV and dE/dP is 123.8 meV per GPa.", "The gap stays direct, so the least direct gap has nearly the same slope."]}, "run_times": {"this_property": ["r²SCAN+rVV10 relaxation in a fixed cell, 9 runs (30 atoms, 120 k-points): from 14 s (1 step) to 35 s (5 steps) on 16 vCPUs (Intel Xeon), summing to 4.0 min.", "r²SCAN+rVV10 single point with band energies, 3 runs (30 atoms, 36 k-points, bands at 36 k-points): 10 to 11 s each on 16 vCPUs (Intel Xeon), summing to 31 s.", "Together these used 73 vCPU-minutes."]}}